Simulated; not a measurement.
{"formula": "HfPt2Au", "space_group": "P4/mmm", "property": "Bader charges", "method": {"name": "r²SCAN, with Bader's analysis of the density", "program": "our DFT code", "known_error": "In our tests on over 100 crystals, our DFT code's and VASP's mean charges of an element differed by 0.01 e in the median, and by about 0.3 e at most, in perchlorates, where our DFT code's match a calculation with all the electrons."}, "notes": ["A Bader charge is not an oxidation state: in a salt it's usually smaller, and in an alloy it also counts how the atoms share the space.", "Our own script averages the atoms' charges, and gives any maximum of the density on a bond between two like atoms of a non-metal or metalloid to those atoms.", "Electrons between the atoms, as in an electride, count as an atom's unless the density has a maximum there.", "The values leave out spin–orbit coupling."], "values": {"mean_charges_e": {"Hf": 1.99, "Pt": -0.85, "Au": -0.29}, "mean_basin_volumes_Å3": {"Hf": 11.8, "Pt": 19.4, "Au": 17.7}}, "structure": {"cell": {"a": 3.466, "c": 5.693}, "sites": [["Hf", "1a", 0, 0, 0], ["Pt", "2h", 0.5, 0.5, 0.2481], ["Au", "1b", 0, 0, 0.5]], "relaxed_in": "r²SCAN", "starting_structure": "a calculated one from the Alexandria database"}, "ground_state": {"method": "r²SCAN", "program": "our DFT code", "energy_above_hull_meV_per_atom": 64, "magnetic_order": "none"}, "run_times": {"this_property": ["Our DFT code, r²SCAN single point with Bader charges (4 atoms, 3,072 k-points): 40 s on 4 vCPUs (Intel Xeon)."]}}